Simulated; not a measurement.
{"material": "Hf0.5Zr0.5O2 with Gd on 6.25% of the cation sites and compensating vacancies on 1.56% of the O sites, as a (111) film at -1% biaxial strain", "wanted": "its permittivity, stiffness and piezoelectric constants", "series": ["Hf0.5Zr0.5O2 with 2 X on cation sites and 1 anion vacancy, in a cell of 32 formula units, as a (111) film at -1% strain: the element X changes", "Hf0.5Zr0.5O2 with 2 Gd on cation sites and 1 anion vacancy, in a cell of 32 formula units, as a (111) film: the strain changes", "Fluorite oxides with 2 Gd on cation sites and 1 anion vacancy, in a cell of 32 formula units, as a (111) film at -1% strain: the host changes"], "method": "Plane-wave PAW DFT in our DFT code, at 0 K, in a neutral periodic cell of 32 formula units, Hf15Zr15Gd2O63, with a smooth cutoff centred at 570 eV (510 in HSE06). Structures were searched with the learned potential PET-MAD, and relaxed on the forces of r²SCAN+rVV10. The cations are in one fixed quasi-random arrangement. Vacancies and guest anions are on the lowest sites that a search of each stress-free phase found. The search for the tetragonal phase leans against forms in which Hf and Zr lose their eighth bond, so such a form can lie lower. The film is a bulk cell with no surfaces, whose plane is held at this strain from the same composition's stress-free polar phase (positive is tensile). It can stretch and shear out of that plane. The other phases are clamped to that plane, each in the lowest of the orientations that fit it best. One that wasn't found may last in an orientation that fits less well. The 4f shell of Gd is held in the core. Values in r²SCAN, PBEsol and LDA are each relaxed again in that functional, on its own lattice. Gaps are between the last filled and the first empty level on four k-points that include Γ, after a search for lower electronic states, and HSE06's are on the r²SCAN+rVV10 structures. Optical permittivities and Born charges are by perturbation theory, on k-points that our DFT code refines. The ions' harmonic response, the stiffness and the Berry phases are by finite differences on the k-point (¼, ¼, ¼).", "definitions": "Permittivities are relative and at fixed strain, stiffnesses are at fixed field, and piezoelectric constants are the proper ones. All are those of one domain, with no part from moving walls, hopping defects or a change of phase. Axes 1, 2 and 3 are x, y and z, which lie along or near each cell's a, b and c. In the polar phase a is the long axis, and c points along the polarisation as counted from the fluorite structure. The tetragonal phase has a cell like the fluorite's, and its fourfold axis is that of its largest shift, which is usually a. d33f is along the normal of the film, with the plane across it clamped. A mean is a third of the trace. Stiffnesses are the slopes of the stress in the strained state, and C13 is that of σ3. The effective polar frequency is that at which one vibration with all the Born charges' strength would give the ions' part of the permittivity. The shifts are means along axis 3, for a field or a strain along it, and linearity is tested only there. Coordinations are Hoppe's effective ones.", "known_errors": ["Mean errors of r²SCAN+rVV10 against measurements at room temperature, with marks that were set beforehand: monoclinic and polar fluorites' static permittivity, 17% on 4 values (mark 25%); bulk yttria-stabilised zirconia's static permittivity, 21% on 4 values (mark 20%) and 44% on 1 change with doping, which misses; doped tetragonal and cubic films' static permittivity, 41% on 6 values (mark 25%), which misses; yttria-stabilised zirconia's optical permittivity, 9% on 1 value (mark 10%).", "For HfO2 and its alloys alone, the sizes were off by these amounts: static permittivity −31 to +145% (8 values).", "For ZrO2 and its alloys alone, the sizes were off by these amounts: static permittivity −11 to +27% (6 values); optical permittivity +9% (1 value).", "Laboratories differ by up to about half on these permittivities. Stiffnesses, piezoelectric constants, strained films and uncompensated vacancies weren't checked against measurements.", "Against denser k-meshes, in one or two doped cells, the semilocal permittivities, stiffnesses and e33 moved by 0.2% at most, and the shears' e by under 2%, but the one k-point splits tetragonal HfO2's two equal principal values by up to 6%.", "In 16 polar cells VASP, along our DFT code's patterns of shifts, differed on average by 2.9% in the ions' part of ε33, 3.7% in e33 and 0.6% in C33.", "In 3 doped hafnias, the standard deviation between two or three quasi-random arrangements was 0 to 2% in the monoclinic phase's mean static permittivity, 1 to 5% in the polar one's, 18 to 39% in the tetragonal one's and 7 to 43% in e33.", "In 5 doped zirconias, the standard deviation between two or three quasi-random arrangements was 0 to 1% in the monoclinic phase's mean static permittivity, 1 to 10% in the polar one's, 2 to 7% in the tetragonal one's and 3 to 32% in e33."], "doubts": ["Some of these results are doubtful; see the notes after them."], "phases": {"polar orthorhombic (Pca2₁)": {"mean_static_permittivity": {"r²SCAN+rVV10": 22.4, "r²SCAN": 23.1, "PBEsol": 23.7, "LDA": 22.5}, "static_permittivity_normal_to_the_film": {"r²SCAN+rVV10": 22.8, "r²SCAN": 23.5, "PBEsol": 24.1, "LDA": 22.8}, "static_permittivity_11_22_33": {"r²SCAN+rVV10": [19.5, 23.5, 24.3], "r²SCAN": [20.0, 24.4, 24.9], "PBEsol": [20.7, 25.4, 25.2], "LDA": [19.6, 23.9, 24.1]}, "mean_optical_permittivity": {"r²SCAN+rVV10": 4.84, "r²SCAN": 4.82, "PBEsol": 5.26, "LDA": 5.27}, "e33_C_per_m2": {"r²SCAN+rVV10": -1.63, "r²SCAN": -1.39, "PBEsol": -1.5, "LDA": -1.76}, "e31_C_per_m2": {"r²SCAN+rVV10": -1.12, "r²SCAN": -1.29, "PBEsol": -1.04, "LDA": -0.78}, "e32_C_per_m2": {"r²SCAN+rVV10": -1.63, "r²SCAN": -1.57, "PBEsol": -1.52, "LDA": -1.54}, "e15_C_per_m2": {"r²SCAN+rVV10": -0.15, "r²SCAN": -0.19, "PBEsol": -0.14, "LDA": -0.07}, "e24_C_per_m2": {"r²SCAN+rVV10": 0.68, "r²SCAN": 0.68, "PBEsol": 0.73, "LDA": 0.76}, "d33f_pm_per_V": {"r²SCAN+rVV10": -3.04, "r²SCAN": -3.16, "PBEsol": -2.82, "LDA": -2.52}, "C11_C22_C33_GPa": {"r²SCAN+rVV10": [394, 388, 379], "r²SCAN": [376, 389, 385], "PBEsol": [378, 375, 368], "LDA": [410, 393, 378]}, "C23_C13_C12_GPa": {"r²SCAN+rVV10": [130, 127, 162], "r²SCAN": [131, 121, 153], "PBEsol": [130, 127, 159], "LDA": [137, 143, 178]}, "C44_C55_C66_GPa": {"r²SCAN+rVV10": [88, 86, 122], "r²SCAN": [86, 81, 117], "PBEsol": [82, 80, 115], "LDA": [86, 88, 124]}, "gap_eV": {"r²SCAN+rVV10": 3.76, "r²SCAN": 3.83, "PBEsol": 3.35, "LDA": 3.31, "HSE06": 4.85}, "lattice_constants_A": {"r²SCAN+rVV10": [5.24, 5.043, 5.087], "r²SCAN": [5.255, 5.056, 5.102], "PBEsol": [5.23, 5.038, 5.081], "LDA": [5.184, 5.0, 5.038]}, "what_explains_them_in_r²SCAN+rVV10": {"angles_deg": [89.1, 89.3, 89.3], "volume_per_cation_site_A3": 33.59, "density_g_per_cm3": 8.293, "by_element": {"Gd": {"coordination": 6.4, "bond_A": 2.286, "bader_charge_e": 2.19, "mean_born_charge_e": 4.04, "shift_against_O_pm_per_MV_per_cm": 1.04, "shift_against_O_pm_per_percent_of_strain": -2.11}, "Hf": {"coordination": 6.7, "bond_A": 2.125, "bader_charge_e": 2.73, "mean_born_charge_e": 5.22, "shift_against_O_pm_per_MV_per_cm": 0.79, "shift_against_O_pm_per_percent_of_strain": -1.15}, "Zr": {"coordination": 6.6, "bond_A": 2.136, "bader_charge_e": 2.68, "mean_born_charge_e": 5.3, "shift_against_O_pm_per_MV_per_cm": 0.82, "shift_against_O_pm_per_percent_of_strain": -1.13}, "O": {"coordination": 3.4, "bond_A": 2.134, "bader_charge_e": -1.36, "mean_born_charge_e": -2.63}}, "mean_stress_in_the_plane_GPa": -3.6, "anions'_mean_polar_shift_A": 0.278, "vacancies'_and_guest_anions'_sites": [{"what": "anion vacancy", "bonded_sites": ["Gd", "Hf", "Zr"], "nearest_dopant_A": 2.0}], "effective_polar_frequency_per_cm": 308, "ions'_part_of_the_permittivity_33": {"linear": 19.5, "between fields of ±1 MV/cm": 19.5}, "with_the_ions_clamped": {"e33_C_per_m2": 0.6, "C33_GPa": 438}, "ions'_part_of_e33_C_per_m2": {"linear": -2.23, "between strains of ±0.5%": -2.24}}}, "tetragonal (P4₂/nmc)": {"orientation": "It has its fourfold axis at about 55° to the film's normal.", "mean_static_permittivity": {"r²SCAN+rVV10": 45.1, "r²SCAN": 87.9, "PBEsol": 51.0, "LDA": 43.4}, "static_permittivity_normal_to_the_film": {"r²SCAN+rVV10": 48.3, "r²SCAN": 85.0, "PBEsol": 52.6, "LDA": 49.9}, "static_permittivity's_principal_values": {"r²SCAN+rVV10": [22.8, 36.2, 76.2], "r²SCAN": [22.7, 38.6, 202.4], "PBEsol": [24.5, 38.8, 89.7], "LDA": [26.0, 31.3, 72.9]}, "mean_optical_permittivity": {"r²SCAN+rVV10": 4.87, "r²SCAN": 4.84, "PBEsol": 5.3, "LDA": 5.35}, "gap_eV": {"r²SCAN+rVV10": 4.54, "r²SCAN": 4.57, "PBEsol": 4.03, "LDA": 4.02, "HSE06": 5.7}, "lattice_constants_A": {"r²SCAN+rVV10": [5.115, 5.092, 5.159], "r²SCAN": [5.125, 5.106, 5.183], "PBEsol": [5.106, 5.085, 5.148], "LDA": [5.091, 5.032, 5.053]}, "share_of_Hf_and_Zr_with_eight_bonds_of_those_that_vacancies_allow": {"r²SCAN+rVV10": 0.72, "r²SCAN": 0.65, "PBEsol": 0.72, "LDA": 0.91}, "what_explains_them_in_r²SCAN+rVV10": {"angles_deg": [87.8, 89.9, 90.2], "volume_per_cation_site_A3": 33.57, "density_g_per_cm3": 8.298, "by_element": {"Gd": {"coordination": 7.9, "bond_A": 2.352, "bader_charge_e": 2.22, "mean_born_charge_e": 4.03, "shift_against_O_pm_per_MV_per_cm": 0.49}, "Hf": {"coordination": 6.5, "bond_A": 2.124, "bader_charge_e": 2.73, "mean_born_charge_e": 5.24, "shift_against_O_pm_per_MV_per_cm": 0.99}, "Zr": {"coordination": 6.8, "bond_A": 2.157, "bader_charge_e": 2.7, "mean_born_charge_e": 5.39, "shift_against_O_pm_per_MV_per_cm": 0.95}, "O": {"coordination": 3.4, "bond_A": 2.152, "bader_charge_e": -1.36, "mean_born_charge_e": -2.66}}, "mean_stress_in_the_plane_GPa": -0.9, "anions'_mean_tetragonal_shift_along_a_b_c_A": [0.11, 0.03, 0.21], "vacancies'_and_guest_anions'_sites": [{"what": "anion vacancy", "bonded_sites": ["Hf", "Hf", "Hf", "Zr"], "nearest_dopant_A": 4.4}], "effective_polar_frequency_per_cm": 204, "ions'_part_of_the_permittivity_33": {"linear": 22.7, "between fields of ±1 MV/cm": 22.7}}}, "monoclinic (P2₁/c)": {"not_found": "It relaxed to a structure nearer to the tetragonal phase. It ended 0.23 Å rms from the pure tetragonal phase, with 1 atom over 0.7 Å from its sites, and 14% of the way to the antipolar phase."}}, "changes": {"from": "Hf0.5Zr0.5O2 with Gd on 6.25% of the cation sites and compensating vacancies on 1.56% of the O sites, as a (111) film at 0% biaxial strain", "the polar phase's static permittivity normal to the film": {"r²SCAN+rVV10": -0.1, "r²SCAN": -0.1, "PBEsol": -0.1, "LDA": -0.1, "methods_agree_on_the_sign": "too close to tell"}, "the polar phase's e33, in C/m²": {"r²SCAN+rVV10": -0.18, "r²SCAN": -0.12, "PBEsol": -0.17, "LDA": -0.23, "methods_agree_on_the_sign": "yes"}, "the polar phase's d33 with its plane clamped, in pm/V": {"r²SCAN+rVV10": -0.67, "r²SCAN": -0.71, "PBEsol": -0.72, "LDA": -0.72, "methods_agree_on_the_sign": "yes"}, "the tetragonal phase's static permittivity normal to the film, with its fourfold axis at about 55° to the film's normal": {"r²SCAN+rVV10": 11.0, "r²SCAN": 44.4, "PBEsol": 13.3, "LDA": 15.4, "methods_agree_on_the_sign": "yes", "note": "In at least one method the other case's tetragonal cell is far from its pure phase."}}, "r²SCAN+rVV10_structure_of_the_polar_phase": {"cell_A": [[10.479, 0.071, 0.086], [0.047, 10.085, 0.086], [0.047, 0.071, 10.173]], "fractional_positions": {"Gd": "0.9904 0.9975 0.9963; 0.7611 0.4911 0.7441", "Hf": "0.9845 0.9905 0.5010; 0.0194 0.7584 0.2504; 0.9848 0.4908 0.4964; 0.0144 0.2584 0.7495; 0.7353 0.7599 0.4962; 0.7338 0.2560 0.4984; 0.4995 0.7634 0.7414; 0.5149 0.7586 0.2487; 0.4861 0.4904 0.0039; 0.4865 0.4880 0.5031; 0.5154 0.2553 0.7524; 0.2664 0.9899 0.2479; 0.2355 0.7566 0.9994; 0.2326 0.7579 0.4972; 0.2333 0.2621 0.0040", "Zr": "0.0180 0.7552 0.7491; 0.9865 0.4910 0.0002; 0.0181 0.2602 0.2526; 0.7643 0.9862 0.7459; 0.7675 0.9935 0.2549; 0.7407 0.7675 0.0184; 0.7659 0.4909 0.2504; 0.7340 0.2586 0.0024; 0.4849 0.9929 0.9966; 0.4841 0.9941 0.4971; 0.5153 0.2586 0.2513; 0.2593 0.9916 0.7497; 0.2664 0.4867 0.7494; 0.2678 0.4917 0.2521; 0.2337 0.2568 0.4999", "O": "0.8593 0.8457 0.8716; 0.8825 0.8493 0.6229; 0.8711 0.8539 0.3774; 0.8790 0.8491 0.1336; 0.9358 0.5915 0.8211; 0.8235 0.5924 0.5517; 0.9382 0.5861 0.3105; 0.8115 0.5857 0.0582; 0.8735 0.3425 0.8778; 0.8836 0.3510 0.6208; 0.8667 0.3552 0.3761; 0.8836 0.3584 0.1274; 0.9287 0.0854 0.7952; 0.8116 0.0820 0.5604; 0.9355 0.0891 0.3207; 0.8093 0.0934 0.0791; 0.6161 0.8585 0.8725; 0.6286 0.8883 0.6240; 0.6156 0.8908 0.3748; 0.6313 0.9002 0.1271; 0.5825 0.6452 0.5923; 0.6860 0.6640 0.3171; 0.5711 0.6571 0.0715; 0.6116 0.3864 0.8788; 0.6266 0.3802 0.6202; 0.6187 0.3959 0.3749; 0.6325 0.3939 0.1267; 0.6760 0.1465 0.8280; 0.5661 0.1533 0.5733; 0.6812 0.1602 0.3239; 0.5608 0.1603 0.0709; 0.3639 0.8547 0.8716; 0.3784 0.8542 0.6187; 0.3661 0.8532 0.3709; 0.3871 0.8543 0.1206; 0.4520 0.5894 0.8240; 0.3260 0.5941 0.5741; 0.4374 0.5912 0.3250; 0.3213 0.5910 0.0720; 0.3676 0.3546 0.8753; 0.3835 0.3523 0.6254; 0.3703 0.3567 0.3776; 0.3822 0.3541 0.1258; 0.4314 0.0844 0.8150; 0.3151 0.0887 0.5695; 0.4331 0.0880 0.3178; 0.3162 0.0877 0.0671; 0.1221 0.8823 0.8672; 0.1325 0.8931 0.6201; 0.1172 0.8948 0.3740; 0.1422 0.8863 0.1287; 0.1909 0.6532 0.8219; 0.0719 0.6548 0.5690; 0.1852 0.6594 0.3223; 0.0657 0.6620 0.0681; 0.1187 0.3917 0.8751; 0.1333 0.3931 0.6261; 0.1193 0.3945 0.3755; 0.1366 0.4026 0.1263; 0.1767 0.1545 0.8291; 0.0660 0.1590 0.5683; 0.1872 0.1592 0.3205; 0.0718 0.1744 0.0786"}}, "notes_on_the_results": {"doubts": ["In r²SCAN+rVV10, r²SCAN and PBEsol the tetragonal cell has distorted with the cell's own period, and only 65 to 72% of the Hf and Zr that could have eight bonds keep them. That can halve its permittivity. The other methods are in a less distorted form.", "The methods disagree widely on the tetragonal phase's mean static permittivity: from 43.4 to 87.9."]}, "run_times": ["one phase's search with PET-MAD, and its r²SCAN+rVV10 relaxations in our DFT code, 3 runs (95 atoms): 1,037 to 1,419 s each on 4 vCPUs (AMD EPYC).", "one phase's search with PET-MAD, and its r²SCAN+rVV10 relaxations in our DFT code, 3 runs (95 atoms): 1,572 to 1,652 s each on 8 vCPUs (AMD EPYC).", "one phase's r²SCAN+rVV10 relaxations in our DFT code as a clamped film, with starts and steps from PET-MAD, 3 runs (95 atoms): 306 to 2,122 s each on 8 vCPUs (AMD EPYC, Intel Xeon).", "r²SCAN+rVV10 relaxations and responses to fields and strains, for 2 phases, in our DFT code (95 atoms): 4,074 s on 16 vCPUs (Intel Xeon).", "the phases relaxed again in r²SCAN, in our DFT code, with steps from PET-MAD (95 atoms): 290 s on 8 vCPUs (Intel Xeon).", "r²SCAN relaxations and responses to fields and strains, for 2 phases, in our DFT code (95 atoms): 1,270 s on 16 vCPUs (Intel Xeon).", "the phases relaxed again in PBEsol, in our DFT code, with steps from PET-MAD (95 atoms): 213 s on 8 vCPUs (AMD EPYC 9755).", "PBEsol relaxations and responses to fields and strains, for 2 phases, in our DFT code (95 atoms): 909 s on 16 vCPUs (AMD EPYC).", "the phases relaxed again in LDA, in our DFT code, with steps from PET-MAD (95 atoms): 181 s on 8 vCPUs (Intel Xeon).", "LDA relaxations and responses to fields and strains, for 2 phases, in our DFT code (95 atoms): 1,102 s on 16 vCPUs (Intel Xeon 6975P-C).", "HSE06 single points in our DFT code, with a search for lower electronic states (95 atoms): 722 s on 16 vCPUs (Intel Xeon)."]}